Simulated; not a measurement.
{"step": "CHC* → CH* + C*", "covered_by": "I*, 6 in the cell, or 5.9 a nm²", "face": "Ru(0001)", "about": "Part of a network of reactions for the thermal atomic layer deposition of Ru on itself. The slab was cut from the crystal at rev-vdW-DF2's lattice (a = 2.711, c = 4.276 Å), and is 6.4 Å thick, with its lowest 50% of atoms held. In rev-vdW-DF2's tests of this slab with Cl, CO and an adatom, a finer k-mesh than the energies' moved an energy of adsorption by up to 0.01 eV (0.5%), a wider cell (where the site was the same) by 0.01 eV (0.6%), and more held layers by 0.07 eV (3.3%), where the percentages are of those energies' mean size.", "method": "Plane-wave PAW DFT in our DFT code. rev-vdW-DF2 made the structures and vibrations, from starts that learned potentials proposed, and r²SCAN+rVV10, optB88-vdW and RPBE are single points on those structures. optB88-vdW is close kin to rev-vdW-DF2, so their agreement shows little. RPBE has no dispersion, so it binds large fragments too weakly, to the slab and to each other. A star marks what is adsorbed. Energies are electronic, with no zero-point energy unless they say so. PET-MAD ran with D3 dispersion. The slab is Ru64, with its lowest 32 atoms held, in a cell of 1.02 nm² by 22.5 Å, with a dipole correction. Its k-mesh is 2×2 shifted for structures and 3×3 shifted for energies, which are extrapolated from a Gaussian smearing of 0.2 eV. Each energy had a search for lower electronic states. rev-vdW-DF2's also tested for a magnet, and the other methods have spin only where it found one. In a bond or a structure the slab's atoms are marked (s) and the layer's (l), and z is from the slab's highest atom under the layer alone. Atoms count as bonded within 1.22 times the sum of their covalent radii plus 0.1 Å, and hollows of different stacking aren't told apart. Wavenumbers are with the slab held still, so by the reduced mass the stretch of a bond to one of its atoms is too low, by up to about half where that atom is much the lighter. The layer is held still too, so the stretch of a heavy atom's bond to one of its light atoms can be several times too low. The layer's copies are spectators, and whatever the equation names is added to them. Every structure has that same count, which stay whole on the slab but are arranged anew, and its energy is taken against the layer alone, as its own search arranged it, which needn't be the lowest way. What is added can squeeze the spectators into the rest of a small cell, which can cost more than on a wide face at this coverage. Only a metal atom that is added, bare or in a complex, may bond to spectators, and not if one of its ligands is their like. Any other bond to one counts as another species, and so as another step. Whether such a layer would form, or last at a process's temperature, isn't tested here. Each reactant and product is at its lowest found, in a cell of its own with the whole layer.", "the_layer_alone_in_rev-vdW-DF2": {"copies_by_their_bonds": {"I to 3 Ru": 6}}, "search": "The learned potential PET-MAD began 18 scans and 40 guesses with the bonds half made, tried tops in 112 further arrangements of the spectators, and refined the lowest. DFT tried 3 of its lowest paths, and a lower one may exist. Moves between sites, of the spectators too, are taken to be faster than the step.", "known_errors": ["Against 15 barriers of small molecules on Ru, Rh, Ir and NiAl, derived from measurements (three are those of functionals that match molecular beams, one of them RPBE), the mean absolute error was 0.41 eV (46% of the mean size) in rev-vdW-DF2, 0.50 (55%) in r²SCAN+rVV10, 0.35 (39%) in optB88-vdW and 0.16 (18%) in RPBE. On average rev-vdW-DF2 put the 7 from the gas 0.56 eV (77%) too low, the 5 splittings on the surface 0.29 eV (31%) too low and the 3 recombinations 0.28 eV (22%) too high. In rev-vdW-DF2, 29 differences between them of over 0.2 eV (0.87 on average) were 58% off, and 86% had the right sign. So rev-vdW-DF2 missed our pass mark (0.2 eV and 25%, with differences under 50% off and 85% right in sign). RPBE met it. Trends between faces are barely tested. No measured case had a halogen, a precursor or a large ligand, or was on Mo or a silicide.", "That check is of clean faces. Among spectators only two values were checked, water's binding among O on Ru and CO's barrier to burning among O on Rh (with 0.44 of a layer, against the measured 0.5), and the mean absolute error was 0.18 eV (20% of the mean size) in rev-vdW-DF2, 0.33 (37%) in r²SCAN+rVV10, 0.18 (21%) in optB88-vdW and 0.27 (30%) in RPBE. These are too few for a pass.", "A lower arrangement may exist. A fragment that is no step's reactant has seldom had such a start.", "Of 161 random states and tops on covered faces, a search twice as long from another seed found one lower by over 0.1 eV for 29 (18%), by 1.12 eV at most, and only a higher one for 25. It found one for 1 of the 2 that had none.", "In 14 random cases with no spin in the narrower cells, VASP's r²SCAN+rVV10 gave the saddles' heights over their two ends within 0.008 eV of this program's on average (1.0% of their mean size), and 0.04 eV at worst."], "outcome": "The top is a saddle that was converged on DFT's forces, with a negative curvature along its mode. DFT relaxations from its two sides gave the structures before and after it. Those could stop at 0.05 eV/Å, so either may be a shelf and no true minimum.", "top_above_the_reactants_eV": {"covered": {"rev-vdW-DF2": 1.13, "r²SCAN+rVV10": 1.18, "optB88-vdW": 1.15, "RPBE": 1.15, "range": "0.05 eV, 4% of their mean size (0.05 eV without RPBE)"}, "clean": {"rev-vdW-DF2": 1.04, "r²SCAN+rVV10": 1.07, "optB88-vdW": 1.03, "RPBE": 1.05}}, "top_above_the_products_eV": {"covered": {"rev-vdW-DF2": 1.44, "r²SCAN+rVV10": 1.6, "optB88-vdW": 1.45, "RPBE": 1.4, "range": "0.20 eV, 14% of their mean size (0.16 eV without RPBE)"}, "clean": {"rev-vdW-DF2": 1.35, "r²SCAN+rVV10": 1.48, "optB88-vdW": 1.36, "RPBE": 1.31}}, "reaction_energy_eV": {"covered": {"rev-vdW-DF2": -0.31, "r²SCAN+rVV10": -0.42, "optB88-vdW": -0.3, "RPBE": -0.25, "range": "0.17 eV, 53% of their mean size (0.12 eV without RPBE)", "signs": "agree"}, "clean": {"rev-vdW-DF2": -0.3, "r²SCAN+rVV10": -0.41, "optB88-vdW": -0.32, "RPBE": -0.26}}, "rise_of_the_top_from_the_clean_face_eV": {"rev-vdW-DF2": 1.26, "r²SCAN+rVV10": 1.39, "optB88-vdW": 1.23, "RPBE": 1.4, "range": "0.17 eV, 13% of their mean size (0.16 eV without RPBE)", "signs": "agree"}, "rates": {"about": "By transition-state theory, at kT/h over the highest in free energy of the top and the two sides, with no tunnelling, diffusion or count of equivalent paths. Where two fragments meet, a constant is per site, and is to be multiplied by both coverages. The adsorbate's atoms vibrate harmonically on a rigid slab, with imaginary modes and those under 50 cm⁻¹ raised to that, which understates the entropy of what is loosely bound. They leave out the layer's own vibrations and the entropy of its arrangements.", "°C": [200, 300, 400], "forward": {"rev-vdW-DF2_zero_point_change_to_the_top_eV": -0.05, "rev-vdW-DF2_prefactor_over_the_top_at_300_°C_per_s": "4.7e+12", "log10_rate_constant_per_s": {"rev-vdW-DF2": [1.1, 3.2, 4.6], "r²SCAN+rVV10": [0.6, 2.7, 4.2], "optB88-vdW": [0.9, 3.0, 4.5], "RPBE": [0.9, 3.0, 4.4], "range": [0.5, 0.5, 0.4], "range_without_RPBE": [0.5, 0.5, 0.4]}}, "backward": {"rev-vdW-DF2_zero_point_change_to_the_top_eV": -0.03, "rev-vdW-DF2_prefactor_over_the_top_at_300_°C_per_s": "1.0e+13", "log10_rate_constant_per_s": {"rev-vdW-DF2": [-2.0, 0.7, 2.5], "r²SCAN+rVV10": [-3.7, -0.8, 1.3], "optB88-vdW": [-2.1, 0.6, 2.4], "RPBE": [-1.6, 1.0, 2.8], "range": [2.1, 1.8, 1.5], "range_without_RPBE": [1.7, 1.5, 1.2]}}}, "in_rev-vdW-DF2": {"apart": {"CHC*": "C to 3 Ru (×2)", "CH*": "C to 3 Ru", "C*": "C to 3 Ru"}, "along_the_path": {"before": {"eV_against_the_top_on_the_structures_mesh": -1.1, "parting_C1–C2_Å": 1.39, "bonded": "C to 3 Ru; C to 2 Ru"}, "top": {"eV_against_the_top_on_the_structures_mesh": 0.0, "parting_C1–C2_Å": 1.98, "bonded": "C to 3 Ru; C to 2 Ru"}, "after": {"eV_against_the_top_on_the_structures_mesh": -1.08, "parting_C1–C2_Å": 2.79, "bonded": "C to 3 Ru (×2)"}}, "at_the_top": {"bonds_to_the_slab_Å": {"C1–Ru(s)": [1.92, 1.95, 1.98], "C2–Ru(s)": [1.96, 1.98]}, "own_bonds_Å": {"C2–H3": 1.1}, "bader_charge_e": -0.83, "bader_charges_e": {"C1": -0.54, "C2": -0.38, "H3": 0.08}, "work_function_eV": {"the_layer_alone": 4.43, "with_it": 4.48}, "wavenumbers_cm-1": "447i 322 447 533 560 637 725 884 3027", "to_the_nearest_spectators_Å": ["C2–I(l) 3.28", "C1–I(l) 3.45", "C1–I(l) 3.62"], "structure_Å": "C1 0.00 0.00 1.11; C2 -1.13 1.58 1.47; H3 -1.09 1.67 2.56; Ru(s) -1.33 -0.90 0.05; Ru(s) 1.50 -0.84 0.12; Ru(s) 0.11 1.57 -0.05; Ru(s) -2.65 1.50 0.20; I(l) -4.27 1.45 2.41; I(l) 3.09 -0.78 2.41; I(l) -2.77 -2.01 2.30"}}, "run_times": ["a search for a fragment's layers with the learned potential PET-MAD (74 atoms): 681 s on 16 vCPUs (AMD EPYC).", "anneals by molecular dynamics, and relaxations with a learned potential, and not DFT (70 atoms): 118 s on one shared H100.", "relaxations with a learned potential, and not DFT (70 atoms): 1 s on one shared H100.", "rev-vdW-DF2 relaxation of a slab in our DFT code, 5 runs (70 atoms): 32 to 65 s each on 16 vCPUs (AMD EPYC).", "rev-vdW-DF2 single point on a slab in our DFT code, with a search for lower electronic states, 3 runs (70 to 73 atoms): 19 to 800 s each on 16 vCPUs (AMD EPYC, Intel Xeon).", "a search for a fragment's poses with the learned potential PET-MAD (67 atoms): 72 s on 16 vCPUs (AMD EPYC).", "a search for a step's saddles with the learned potential PET-MAD, 2 runs (67 to 73 atoms): 222 to 599 s each on 16 vCPUs (AMD EPYC).", "a search for a fragment's poses among spectators with the learned potential PET-MAD (73 atoms): 160 s on 16 vCPUs (AMD EPYC).", "rev-vdW-DF2 search for a saddle and its ends in our DFT code, with the learned potential PET-MAD choosing the steps (73 atoms): 853 s on 16 vCPUs (Intel Xeon).", "r²SCAN+rVV10 single point on a slab in our DFT code, with a search for lower electronic states, 2 runs (70 to 73 atoms): 115 to 149 s each on 16 vCPUs (AMD EPYC).", "optB88-vdW single point on a slab in our DFT code, with a search for lower electronic states, 2 runs (70 to 73 atoms): 55 to 62 s each on 16 vCPUs (AMD EPYC).", "RPBE single point on a slab in our DFT code, with a search for lower electronic states, 2 runs (70 to 73 atoms): 43 to 51 s each on 16 vCPUs (AMD EPYC, Intel Xeon).", "rev-vdW-DF2 force constants of an adsorbate by finite differences in our DFT code (73 atoms): 589 s on 16 vCPUs (Intel Xeon)."]}